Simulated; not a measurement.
{"formula": "Rb2KRhCl6", "space_group": "P-3m1", "property": "band gap under pressure", "method": {"name": "r²SCAN+rVV10, from cells of slightly less and more volume with the shape and atoms relaxed, at 0 K", "program": "dft", "known_error": "In our tests of r²SCAN on nine mostly stiff crystals without moments, the gap's dE/d ln V was on average 1.0 eV from the measured one and its dE/dP 7 meV per GPa, though a soft crystal's error per GPa can be many times that."}, "notes": ["The remaining notes are on the crystal's structure and ground state.", "In our tests on compounds of Rh, Ir, Pd, Pt or Au with oxygen or a halogen, the gap in r²SCAN+rVV10 was typically 30 to 50% narrower than HSE06's, which may itself be too wide."], "caution": "Some of these results are doubtful; see the notes after them.", "values": {"gap_slope_with_pressure_meV_per_GPa": -70.5, "gap_slope_with_log_volume_eV": 0.81, "least_direct_gap_slope_with_log_volume_eV": 0.81, "hydrostatic_bulk_modulus_GPa": 11.5}, "structure": {"cell": {"a": 6.979, "c": 7.449}, "sites": [["Rb", "2d", "1/3", "2/3", 0.3462], ["K", "1a", 0, 0, 0], ["Rh", "1b", 0, 0, 0.5], ["Cl", "6i", 0.1594, 0.8406, 0.684]], "relaxed_in": "r²SCAN+rVV10", "starting_structure": "a calculated one, made by putting other elements into a structure from the Materials Project or the Crystallography Open Database and relaxing it with the learned potential PET-OMat"}, "ground_state": {"method": "r²SCAN+rVV10", "program": "dft", "energy_above_hull_meV_per_atom": 28, "band_gap_eV": 2.13, "magnetic_order": "none"}, "notes_on_the_results": {"notes": ["With 2% less and more volume (steps of 0.02 in ln V), and the shape and atoms relaxed, the pressure changes by +0.24 and −0.22 GPa, which is a bulk modulus of 11.5 GPa. Each 1% of volume changes a by 0.28% and c by 0.43%.", "The r²SCAN+rVV10 gap changes by −17 meV when squeezed and by +16 meV when stretched, so dE/d ln V is 0.81 eV and dE/dP is −70.5 meV per GPa.", "The gap stays direct, so the least direct gap has nearly the same slope.", "A slope of under 1 eV in the volume is within the method's error, so even its sign is unsure."]}, "run_times": {"this_property": ["r²SCAN+rVV10 relaxation in a fixed cell, 7 runs (10 atoms, 135 k-points): from 3 s (1 step) to 10 s (3 steps) on 16 vCPUs, summing to 49 s.", "r²SCAN+rVV10 single point with band energies, 3 runs (10 atoms, 36 k-points): from 15 s (bands at 15 k-points) to 17 s (bands at 21 k-points) on 4 vCPUs (Intel Xeon), summing to 47 s.", "Together these used 16 vCPU-minutes."]}}